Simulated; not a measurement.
{"formula": "Sr8InGa2", "space_group": "C2/m", "property": "magnetic moments under pressure", "method": {"name": "r²SCAN, from cells of slightly less and more volume with the shape and atoms relaxed, at 0 K", "program": "dft", "known_error": "In our tests of r²SCAN on three strongly magnetic metals, the net moment's fall with pressure was within 12% of the measured one in two of them, but three times too small in YFe₂, and in 29 crystals whose d ln m/d ln V was 1 or more, another meta-GGA found no magnetic order in half, and typically differed by a factor of two in the rest."}, "caution": "The crystal's structure or ground state is in some doubt; see the notes after the results.", "structure": {"cell": {"a": 20.138, "b": 5.698, "c": 8.022, "beta": 109.66}, "sites": [["Sr", "4i", 0.0983, 0, 0.4563], ["Sr", "4i", 0.1727, 0, 0.9649], ["Sr", "4i", 0.2999, 0, 0.6863], ["Sr", "4i", 0.4665, 0, 0.2108], ["In", "2a", 0, 0, 0], ["Ga", "4i", 0.3178, 0, 0.3019]], "relaxed_in": "r²SCAN", "starting_structure": "a calculated one from the Alexandria database"}, "values": {"log_moment_slope_with_log_volume": 2.36, "hydrostatic_bulk_modulus_GPa": 18.9}, "ground_state": {"method": "r²SCAN", "program": "dft", "energy_above_hull_meV_per_atom": 14, "magnetic_order": "ferromagnetic"}, "notes_on_the_results": {"notes": ["With 2% less and more volume (steps of 0.02 in ln V), and the shape and atoms relaxed, in the same magnetic order, the pressure changes by +0.39 and −0.36 GPa, which is a bulk modulus of 18.9 GPa. Each 1% of volume changes a by 0.45%, b by 0.24% and c by 0.23%, and the angles too.", "The integral of the spin density's size, which is 0.20 μB per atom, changes by −4.43% when squeezed and by +4.99% when stretched, so d ln m/d ln V is 2.36. The net moment changes by −0.001 and +0.001 μB per formula unit.", "The remaining notes are on the crystal's structure and ground state.", "DFT often gives a metal weak moments that the real one lacks, so this one's may not be real."]}, "run_times": {"this_property": ["r²SCAN relaxation in a fixed cell, 9 runs (11 atoms, 243 k-points, spin-polarised): from 35 s (1 step) to 3.9 min (3 steps) on 16 vCPUs, summing to 13 min."]}}